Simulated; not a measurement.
{"formula": "C30H18N6O4S12", "space_group": "P-1", "property": "relaxed structure and formation energy", "method": {"name": "r²SCAN+rVV10", "program": "dft", "known_error": "On molecular and organic crystals with hydrogen in our tests, none with a Hubbard U, it put 14 formation energies 0.1 eV per atom below their measured enthalpies, and made volumes 5% too small, on average. Its competing phases and elements may have used any of our builds. Put on one zero, their energies agreed within 0.13 meV per atom in nine of ten, but about one magnetic run in fifty ended in another state."}, "notes": ["The hull is built from a list of measured and predicted phases of these elements, in the same method. Most of those were relaxed by a learned potential and then loosely by DFT, which in a few left the potential's cell as it was.", "The formation energy leaves out zero-point energy, which matters with so much hydrogen, and in our tests those of compounds rich in N–H bonds lay 0.06 to 0.19 eV per atom below their measured enthalpies.", "The cohesive energy is relative to free atoms, and not to free molecules.", "An organic compound can lie far above the hull and still keep, since its bonds change only over high barriers.", "The groups are judged by their atoms' distances, and leave out bonds to metals.", "A label such as C1 counts that element's sites, in the structure's order.", "The formation energy is relative to graphite, H₂ molecules, O₂ molecules, N₂ molecules and orthorhombic S₈.", "Our list of phases has no other structure of this formula, so none was compared."], "caution": "Some of these results are doubtful; see the notes after them.", "structure": {"cell": {"a": 9.623, "b": 10.22, "c": 10.485, "alpha": 93.12, "beta": 114.59, "gamma": 110.49}, "sites": [["C", "2i", 0.0387, 0.1809, 0.1412], ["C", "2i", 0.0609, 0.8443, 0.6624], ["C", "2i", 0.1364, 0.2083, 0.0744], ["C", "2i", 0.1577, 0.5352, 0.8392], ["C", "2i", 0.2026, 0.8908, 0.7897], ["C", "2i", 0.2129, 0.5665, 0.9843], ["C", "2i", 0.2496, 0.9557, 0.5298], ["C", "2i", 0.2575, 0.2556, 0.897], ["C", "2i", 0.3587, 0.6859, 0.3575], ["C", "2i", 0.3725, 0.528, 0.5238], ["C", "2i", 0.383, 0.9169, 0.6388], ["C", "2i", 0.394, 0.2967, 0.0278], ["C", "2i", 0.4271, 0.593, 0.4272], ["C", "2i", 0.4354, 0.6407, 0.9467], ["C", "2i", 0.4484, 0.4278, 0.5996], ["H", "2i", 0.0333, 0.483, 0.7498], ["H", "2i", 0.1474, 0.5505, 0.0478], ["H", "2i", 0.2516, 0.9445, 0.4265], ["H", "2i", 0.2624, 0.2673, 0.7967], ["H", "2i", 0.2671, 0.0652, 0.5659], ["H", "2i", 0.292, 0.5634, 0.7169], ["H", "2i", 0.3555, 0.8038, 0.6069], ["H", "2i", 0.4633, 0.6597, 0.1579], ["H", "2i", 0.5063, 0.9839, 0.6502], ["O", "2i", 0.2693, 0.5515, 0.5524], ["O", "2i", 0.3953, 0.368, 0.6803], ["N", "2i", 0.3031, 0.7616, 0.2967], ["N", "2i", 0.297, 0.5817, 0.8183], ["N", "2i", 0.3842, 0.632, 0.0485], ["S", "2i", 0.0404, 0.8313, 0.4881], ["S", "2i", 0.0627, 0.1822, 0.8873], ["S", "2i", 0.1275, 0.2024, 0.3283], ["S", "2i", 0.18, 0.8918, 0.9479], ["S", "2i", 0.3538, 0.2621, 0.1742], ["S", "2i", 0.41, 0.9575, 0.8201]], "relaxed_in": "r²SCAN+rVV10", "before_relaxation": {"source": "a measured one from the Crystallography Open Database", "space_group": "P-1", "cell": {"a": 9.762, "b": 10.467, "c": 10.572, "alpha": 92.16, "beta": 114.66, "gamma": 112.01}, "sites": [["C", "2i", 0.0396, 0.1769, 0.1433], ["C", "2i", 0.0611, 0.8468, 0.6628], ["C", "2i", 0.1357, 0.2047, 0.0766], ["C", "2i", 0.1583, 0.5347, 0.8353], ["C", "2i", 0.2015, 0.8904, 0.789], ["C", "2i", 0.2113, 0.5687, 0.9768], ["C", "2i", 0.2524, 0.9544, 0.5321], ["C", "2i", 0.2577, 0.2585, 0.9003], ["C", "2i", 0.3556, 0.6781, 0.3546], ["C", "2i", 0.3741, 0.5254, 0.5238], ["C", "2i", 0.3828, 0.9157, 0.6408], ["C", "2i", 0.3923, 0.2972, 0.0303], ["C", "2i", 0.4261, 0.5885, 0.4258], ["C", "2i", 0.4351, 0.6401, 0.9434], ["C", "2i", 0.4517, 0.4296, 0.602], ["H", "2i", 0.0397, 0.4862, 0.7587], ["H", "2i", 0.1389, 0.5502, 0.0249], ["H", "2i", 0.2638, 0.9546, 0.4424], ["H", "2i", 0.2712, 0.2738, 0.8126], ["H", "2i", 0.2734, 0.0523, 0.5707], ["H", "2i", 0.2993, 0.5686, 0.7217], ["H", "2i", 0.3502, 0.8126, 0.6103], ["H", "2i", 0.4579, 0.6704, 0.149], ["H", "2i", 0.4924, 0.97, 0.642], ["O", "2i", 0.2716, 0.546, 0.5521], ["O", "2i", 0.4003, 0.3721, 0.6842], ["N", "2i", 0.2981, 0.75, 0.2931], ["N", "2i", 0.299, 0.5796, 0.816], ["N", "2i", 0.3837, 0.6339, 0.0436], ["S", "2i", 0.042, 0.833, 0.4901], ["S", "2i", 0.0614, 0.1818, 0.8903], ["S", "2i", 0.1273, 0.1977, 0.3295], ["S", "2i", 0.1793, 0.8936, 0.9464], ["S", "2i", 0.3525, 0.259, 0.1751], ["S", "2i", 0.4079, 0.9519, 0.8192]]}}, "values": {"formation_energy_eV_per_atom": 0.016, "energy_above_hull_meV_per_atom": 295, "cohesive_energy_eV_per_atom": 4.99, "band_gap_eV": 0.4, "gap_is_direct": false, "least_direct_gap_eV": 0.41, "density_g_per_cm3": 1.77, "volume_Å3_per_atom": 12.2, "magnetic_order": "none", "covalent_groups_of_non_metals_per_formula_unit": {"C11H9N2S6": 2, "C8N2O4": 1}, "dimensions_of_bonding": 0, "is_polar": false, "nearest_neighbours_Å": {"H–N": 1.03, "C–H": 1.08, "C–N": 1.16, "C–O": 1.24, "C–C": 1.35, "C–S": 1.71}, "neighbours": {"C1, C2, C3 and C5": "1 C at 1.35 to 1.36 Å and 2 S at 1.75 to 1.76 Å", "C4 and C6": "1 H at 1.08 Å, 1 C at 1.36 Å and 1 N at 1.37 Å (C–C–N 107°)", "C7 and C11": "2 H at 1.09 Å (109 to 110° apart), 1 C at 1.52 Å and 1 S at 1.81 Å (C–C–S 112 to 113°)", "C8": "1 H at 1.08 Å, 1 C at 1.35 Å and 1 S at 1.71 Å (C–C–S 119°)", "C9": "1 N at 1.16 Å and 1 C at 1.41 Å (N–C–C 178°)", "C10 and C15": "1 O at 1.24 Å and 2 C at 1.42 to 1.53 Å", "C12": "2 C at 1.35 and 1.43 Å (125° apart) and 1 S at 1.76 Å", "C13": "3 C (1 at 1.41 and 2 at 1.42 Å)", "C14": "2 N at 1.34 Å and 1 C at 1.43 Å", "H1, H2, H3, H4, H5, H7 and H9": "1 C at 1.08 to 1.09 Å", "H6": "1 N at 1.05 Å, facing 1 O at 1.64 Å (N–H···O 171°)", "H8": "1 N at 1.03 Å, facing 1 O at 1.79 Å (N–H···O 153°)", "O1 and O2": "1 C at 1.24 Å", "N1": "1 C at 1.16 Å", "N2 and N3": "1 H at 1.03 to 1.05 Å and 2 C at 1.34 to 1.37 Å (C–N–C 110°)", "S1, S2, S3, S4, S5 and S6": "2 C at 1.71 to 1.81 Å (95 to 102° apart)"}, "lowest_mixture_of_other_formulas": [{"formula": "C", "share_of_atoms": 0.429}, {"formula": "(NH4)2S5", "space_group": "P2_1/c", "share_of_atoms": 0.268, "formation_energy_eV_per_atom": -0.3, "structure_is_from": "the Materials Project"}, {"formula": "(NH4)2SO4", "space_group": "Pna2_1", "share_of_atoms": 0.214, "formation_energy_eV_per_atom": -0.92, "structure_is_from": "the Materials Project"}, {"formula": "S", "share_of_atoms": 0.068}, {"formula": "N2", "space_group": "P4_2/mnm", "share_of_atoms": 0.021, "formation_energy_eV_per_atom": -0.047, "structure_is_from": "the Materials Project"}], "energy_above_that_mixture_meV_per_atom": 295}, "measured": ["Measured at 150 K: a = 9.762 Å, b = 10.467 Å, c = 10.572 Å, α = 92.16°, β = 114.66° and γ = 112.01° (Murata et al., CrystEngComm, 2011; COD 7206029). The relaxed volume is 3.6% smaller. In the measured cell, the relaxed fractional coordinates put every atom but H within 0.12 Å of its measured place, and every H within 0.22 Å. A measured place of H is often rough, above all where it was found with X-rays, which hardly see H and put it too near the atom that it is bonded to."], "notes_on_the_results": {"notes": ["DFT reaches this structure both by itself and after a learned potential has taken the relaxation's first steps. No distortion of lower symmetry was looked for, except any that an order of spins or orbitals brings, so the crystal may be unstable against one.", "With a gap as narrow as this crystal's, r²SCAN+rVV10 can put the wrong valley lowest, as it does in Ge.", "The strongest bonds, judged by their lengths, form separate C₁₁H₉N₂S₆ and C₈O₄N₂ groups, and the shortest contact between those is H–O at 1.64 Å. Between atoms other than H it is O–N at 2.68 Å.", "No moments survive from a start with parallel spins.", "The band gap is indirect, from the zone-boundary point k = (0.5, 0, −0.5) to the zone-boundary point k = (0, 0.5, −0.5). The least direct gap lies at a point near k = (0.33, 0.17, −0.56). Here k is in the reciprocal axes of the conventional cell.", "In r²SCAN+rVV10, a gap as narrow as this crystal's is often half the real one, or less."]}, "run_times": {"relaxation_and_ground_state": ["The learned potential PET-MAD, first guess at the structure, which DFT may not use (70 atoms): 2.0 min on 4 vCPUs (AMD EPYC).", "r²SCAN+rVV10 single point, 2 runs (70 atoms, 12 k-points, spin-polarised): 11 to 24 s each on 16 vCPUs.", "r²SCAN+rVV10 relaxation, 4 runs (70 atoms): from 30 s (12 k-points, 10 steps) to 1.7 min (3×3×3 k-mesh, 15 steps) on 16 vCPUs (Intel Xeon), summing to 3.6 min.", "r²SCAN+rVV10 single point with band energies, 3 runs (70 atoms, 36 k-points): from 46 s (bands at 68 k-points) to 1.7 min (bands at 126 k-points) on 16 vCPUs (Intel Xeon), summing to 3.3 min.", "Together these used 2.1 vCPU-hours."]}}